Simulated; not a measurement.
{"formula": "CsLu2Cu3Se5", "space_group": "Cmcm", "property": "lattice thermal conductivity", "of": {"temperature_K": 300}, "method": {"name": "harmonic phonons by finite displacements in r²SCAN", "program": "Our DFT code for the forces and phonopy 4.13 for the interpolation, with our own scripts for the force constants and sums", "known_error": "In our tests of r²SCAN, 11 of 136 crystals with a measured structure had an imaginary mode, and in 7 crystals whose lowest mode was at 20i to 73i cm⁻¹, VASP's lay within 9 cm⁻¹ of it."}, "notes": ["Wavevectors q are in the reciprocal axes of the conventional cell. After ≡ comes the shortest equivalent one.", "The remaining notes are on the crystal's structure and ground state.", "r²SCAN puts Cu's and Ag's filled d levels too high, so such a compound's gap is typically 0.6 to 1.1 eV too narrow, and can close."], "caution": "Some of these results are doubtful; see the notes after them.", "values": {"conductivity_W_per_m_K": null}, "structure": {"cell": {"a": 4.068, "b": 14.576, "c": 17.123}, "sites": [["Cs", "4c", 0, 0.0608, 0.25], ["Lu", "8f", 0, 0.1936, 0.5922], ["Cu", "4c", 0, 0.3447, 0.25], ["Cu", "8f", 0, 0.4195, 0.5328], ["Se", "4c", 0, 0.762, 0.25], ["Se", "8f", 0, 0.1694, 0.0686], ["Se", "8f", 0, 0.4357, 0.1124]], "relaxed_in": "r²SCAN", "starting_structure": "a measured one from the Crystallography Open Database"}, "ground_state": {"method": "r²SCAN", "program": "our DFT code", "energy_above_hull_meV_per_atom": 14, "magnetic_order": "none"}, "notes_on_the_results": {"notes": ["No conductivity was calculated, since the Boltzmann equation needs every phonon to be real.", "There are imaginary modes at 6 of the 6 wavevectors that were calculated. The lowest calculated mode is 32i cm⁻¹ at the zone-boundary point q = (1, 0, 0) ≡ (0, 1, 0). It has 96% of its kinetic energy on Cu, and moves the atoms mostly along c. Cu moves furthest. So the crystal would distort at 0 K, unless zero-point motion prevents it. Heat can make such a structure stable, which harmonic phonons can't show."]}, "run_times": {"this_property": ["Our DFT code, r²SCAN single point, 95 runs: from 24 s (22 atoms, 64 k-points) to 3.5 min (44 atoms, 32 k-points) on 16 vCPUs, summing to 1.7 h.", "Our DFT code, r²SCAN DFPT permittivity and Born charges with their ground state (22 atoms, 40 k-points, 180-point k-mesh for the density and further k-points of its own for the field's response): 13 s on one H100 GPU.", "phonopy, phonon spectrum and thermal properties from given force constants (22 atoms): 4 s on 4 vCPUs (AMD EPYC).", "phonopy, phonon density of states from given force constants (22 atoms): 2 s on 4 vCPUs (AMD EPYC).", "Together these used 28 vCPU-hours and 13 s of an H100."]}}